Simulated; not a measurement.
{"formula": "CuZn8", "space_group": "I4/mmm", "property": "optical response and colour of a metal", "method": {"name": "r²SCAN", "program": "dft", "known_error": "In our tests on 21 metals, its reflectance near 633 nm missed the measured one by 4 percentage points in the median, but by 19 to 28 in copper, TiN and AuAl₂, and in an earlier test by 38 in VN."}, "notes": ["The spectrum is that of independent particles, without local fields or spin–orbit coupling. The free electrons' damping isn't calculated, but taken as 0.1 eV. The transitions between bands are smeared by 0.1 eV, and their lifetimes, which would smooth peaks and dips, are left out.", "A reflectance is a flat surface's at normal incidence, and the colour is that of its mirror reflection in daylight. They and ε are means over polarisations. The film is free-standing and has that mean ε, and the sunlight is AM1.5G. The sphere is far smaller than the wavelength, and a value for a range is a mean over photon energy.", "The lowest plasmon is taken as the first energy at which ε₁ rises through zero with an ε₂ under 2, or under 5 if that zero is sharp. The strongest peak of energy loss can lie far higher. Over 8 eV ε₁ often grazes zero, so the plasmon can be many eV wide, and another zero could have counted. Its energy hasn't been tested against measurement."], "structure": {"cell": {"a": 8.086, "c": 3.793}, "sites": [["Cu", "2a", 0, 0, 0], ["Zn", "8h", 0.3361, 0.3361, 0], ["Zn", "8i", 0.3304, 0, 0]], "relaxed_in": "r²SCAN", "starting_structure": "a calculated one from the Alexandria database"}, "values": {"unscreened_plasma_energy_of_free_electrons_eV": 9.87, "least_unscreened_plasma_energy_over_polarisations_eV": 9.71, "polarisation_of_plasmon_and_onset": "none, as they are those of the mean ε", "lowest_plasmon_eV": 12.06, "interband_onset_eV": null, "reflectance_percent": {"450 nm": 86, "550 nm": 90, "633 nm": 91, "650 nm": 91}, "permittivity_at_633_nm": {"ε1": -37, "ε2": 12}, "interband_ε2": {"0.5 eV": 22, "0.75 eV": 58, "1 eV": 65, "1.25 eV": 45, "1.5 eV": 24, "2 eV": 10, "3 eV": 4.7, "5 eV": 3.0}, "plasmonic_quality_−ε1/ε2_at_633_nm": 3.1, "colour_CIELAB": {"L*": 96, "a*": -1, "b*": 3, "C*": 3}, "sunlight_absorbed_by_an_opaque_piece_percent": 11, "daylight_through_a_10_nm_film_percent": 20, "width_of_hyperbolic_range_eV": 0.0, "absorption_of_a_small_sphere_in_water_um2_per_um3": {"400 to 700 nm": 8.0, "700 to 1350 nm": 0.88}, "mean_interband_ε2_from_800_to_2500_nm": 46}, "ground_state": {"method": "r²SCAN", "program": "dft", "energy_above_hull_meV_per_atom": 52, "magnetic_order": "none"}, "notes_on_the_results": {"notes": ["The free electrons' plasma energy is 9.87 eV (9.7 across c and 10.2 along c). With the transitions between bands, the lowest plasmon lies at 12.06 eV, where the mean ε₁ rises through zero and ε₂, with the free electrons' part, is 0.89.", "Up to 8 eV, the mean ε₂ of the transitions between bands has local peaks of 67 at 0.9 eV and 10 at 3.6 eV. It is already over 1 at 0.3 eV, the lowest energy that is looked at, so no onset is given. A clear window, in which it stays under 1 just above the plasmon, is looked for only where the plasmon lies under 5 eV.", "Between 0.5 and 5 eV, a small sphere of it in water absorbs with its most prominent peak at 3.13 eV, where its cross-section for each volume is 36 μm² per μm³ and ε is −7.5 + 5.9i. By 5 eV that cross-section has risen further, to 79. The sphere's plasmon needs ε₁ near −3.5 and a small ε₂."]}, "run_times": {"this_property": ["r²SCAN single point with independent-particle optics (9 atoms, 648 k-points, 99 bands, k·p interpolation between the k-points): 97 s on 4 vCPUs (AMD EPYC)."]}}